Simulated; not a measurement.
{"material": "amorphous Ta₆₁Bi₂₉Al₁₀ oxide", "nominal_atomic_percent": {"Al": 3.22, "Bi": 9.32, "O": 67.85, "Ta": 19.61}, "how_its_cells_were_made": "The learned potential PET-MAD-S 1.6 cooled 6 melts of about 100 atoms (starting temperature 4100 to 4500 K) at 90 to 98 K/ps, with its pressure corrected to DFT's, to 45% of their starting temperature, and then to 300 K in a few ps. VASP, in r²SCAN+rVV10 without spin, then relaxed each glass's atoms and volume at 0 K. Springs kept the hot anions from pairing. So fast a quench leaves more disorder than a real glass has, and the composition may really crystallise or unmix.", "cell": "Number 6 of 6. One cell's values scatter about the glass's.", "atoms_in_the_cell": {"Al": 3, "Bi": 10, "O": 67, "Ta": 19}, "structure": {"method": "A learned potential's quench, last relaxed in r²SCAN+rVV10 by our DFT code.", "cubic_cell_side_angstrom": 11.081, "positions_angstrom": {"Al": [[4.95, 0.5, 3.29], [1.6, 3.74, 6.0], [7.91, 5.04, 8.28]], "Bi": [[8.9, 7.72, 5.75], [3.12, 5.34, 2.87], [3.15, 9.36, 8.43], [4.16, 1.42, 11.05], [4.63, 7.68, 5.7], [5.45, 4.06, 5.91], [8.05, 0.59, 5.65], [1.17, 7.9, 0.53], [1.66, 2.63, 9.05], [9.64, 10.5, 9.02]], "O": [[0.89, 9.32, 5.3], [6.81, 7.43, 5.16], [10.87, 3.46, 5.8], [6.98, 6.69, 8.49], [5.0, 5.79, 4.41], [6.75, 0.63, 3.39], [8.3, 3.41, 9.22], [7.82, 9.18, 1.54], [8.51, 6.98, 3.26], [2.95, 8.84, 10.79], [9.78, 4.49, 3.6], [2.6, 7.93, 6.89], [1.97, 5.49, 5.52], [6.69, 2.97, 2.03], [7.98, 2.6, 6.35], [5.5, 8.57, 1.25], [8.21, 9.12, 7.38], [11.0, 9.61, 10.96], [1.06, 5.65, 2.35], [3.33, 4.17, 9.27], [3.29, 6.8, 1.3], [1.55, 9.97, 2.1], [1.17, 4.33, 7.73], [5.65, 1.73, 7.36], [0.74, 1.84, 1.83], [5.52, 9.04, 9.98], [10.46, 1.07, 10.3], [4.08, 4.01, 1.34], [6.03, 5.86, 2.01], [1.63, 1.75, 6.73], [3.43, 3.32, 6.45], [0.03, 4.11, 10.05], [8.89, 9.51, 4.45], [9.92, 11.02, 2.14], [8.64, 5.11, 6.61], [2.02, 0.55, 10.92], [5.28, 5.83, 10.64], [7.71, 0.55, 0.82], [9.9, 5.63, 0.94], [4.66, 5.88, 6.96], [8.93, 1.93, 4.06], [0.97, 10.21, 8.05], [10.82, 6.91, 4.54], [1.54, 0.39, 4.37], [9.35, 5.74, 9.17], [5.17, 0.02, 1.34], [4.02, 10.07, 3.71], [3.63, 1.54, 2.52], [10.16, 0.3, 6.4], [7.6, 4.88, 0.12], [1.94, 3.34, 4.19], [10.58, 8.06, 2.23], [3.05, 10.69, 6.47], [0.03, 6.83, 7.16], [5.39, 8.96, 7.39], [3.91, 7.13, 9.15], [7.37, 4.51, 4.33], [7.88, 9.5, 9.96], [3.47, 1.28, 8.67], [8.09, 0.81, 8.39], [5.81, 3.05, 10.39], [4.57, 1.3, 4.95], [2.44, 7.73, 4.04], [1.05, 6.82, 9.71], [5.98, 0.58, 9.95], [9.2, 2.82, 1.11], [6.21, 4.22, 8.12]], "Ta": [[1.26, 7.16, 5.7], [9.14, 3.74, 5.31], [9.31, 4.17, 10.91], [0.89, 10.99, 6.39], [6.83, 8.54, 8.54], [4.62, 5.39, 8.86], [6.78, 2.05, 8.87], [5.9, 4.28, 0.82], [4.41, 7.63, 0.06], [3.8, 1.38, 6.71], [6.84, 6.12, 3.65], [6.52, 10.08, 0.38], [9.28, 9.32, 2.62], [10.37, 6.03, 2.75], [0.11, 5.64, 8.71], [0.36, 0.27, 0.58], [2.24, 9.61, 3.75], [1.95, 1.81, 3.2], [8.04, 1.67, 2.27]]}}, "density": {"method": "The volume that VASP's r²SCAN+rVV10 gave after the learned potential's quench.", "known_error": "It was 4% from the measured density (root mean square) in 45 oxide glasses and dense films.", "g_per_cm3": 8.15}, "thermal_conductivity": {"method": "Calculated by the harmonic theory of Allen and Feldman, in r²SCAN+rVV10 without spin, by our plane-wave PAW DFT code. That relaxed the cell's atoms again at its volume, to 0.003 eV/Å, and found its force constants by perturbation theory, at 500 eV and Γ. They were interpolated to 4×4×4 wavevectors, with the long-ranged forces of the Born charges. A mode's diffusivity sums its couplings to the others by the heat flux, and we gave that sum's delta function a Gaussian's standard deviation of 1 meV, which is four spacings of the lower half of the modes. The modes have Bose–Einstein statistics, and the structure is frozen at every temperature. Anharmonicity, the long free paths of sound waves, any electrons' heat and a film's interfaces are left out.", "known_error": "It usually reads low, and it failed its check on films. For about 55 bulk oxide glasses at room temperature, it gave a median 0.8 of the measured value, and 0.65 to 1.1 for eight in ten. About a quarter of those were measured as diffusivities, which we multiplied by our own heat capacities. For 19 oxide and nitride films the median was 0.8 too, but that range was 0.5 to 1.6, and it predicted the changes between one laboratory's films no better than assuming none. In–Zn and In–Ga–Zn oxides read 0.45 to 0.75, and no oxide of Hf or Zr could be checked. Other temperatures are nearly unchecked, and the cold values can be much lower still, as Si₃N₄'s was at 100 K.", "cautions": ["Some of these results are doubtful; see the notes after them."], "at_300_k_w_per_m_k": 0.696, "along_x_y_and_z_at_300_k_w_per_m_k": [0.745, 0.636, 0.706], "by_temperature_w_per_m_k": {"100 K": 0.351, "150 K": 0.48, "200 K": 0.576, "250 K": 0.645, "300 K": 0.696, "400 K": 0.76, "500 K": 0.797, "600 K": 0.819}, "notes_on_the_results": {"cautions": ["In this cell, the Bragg reflections are near or over our limit for a glass, so there may be some crystalline order."]}}, "dielectric_response": {"method": "Perturbation theory in r²SCAN+rVV10 by our DFT code, on a shifted 2×2×2 mesh, with the ions' part from the harmonic modes at Γ. One soft mode can dominate that part in a cell.", "known_error": "These weren't themselves checked against measurements. In 356 oxide cells both constants were a median 2% above those of a method in VASP, whose static constant erred by about 25% against measured oxides. That one was 1.6 to 1.8 times too high for five of nine films with much La or Zr, and only 0.4 to 0.6 of the four highest measured constants, those of Nb₂O₅, SrTa₂O₆, LaLuO₃ and a bismuth borate.", "electronic_dielectric_constant": 4.7, "static_dielectric_constant": 28.0, "mean_born_charges_e": {"Al": 3.6, "Bi": 4.69, "O": -2.53, "Ta": 5.89}}, "run_times": ["r²SCAN+rVV10 relaxation, perturbation theory with a field and Allen–Feldman sums in our DFT code (99 atoms): 773 s on 16 vCPUs (AMD EPYC)."]}